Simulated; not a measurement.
{"formula": "C7H4Cl4FGaO", "space_group": "P2_1/m", "property": "relaxed structure and formation energy", "method": {"name": "r²SCAN+rVV10", "program": "dft", "known_error": "On molecular and organic crystals with hydrogen in our tests, none with a Hubbard U, it put 14 formation energies 0.1 eV per atom below their measured enthalpies, and made volumes 5% too small, on average. Its competing phases and elements may have used any of our builds. Put on one zero, their energies agreed within 0.13 meV per atom in nine of ten, but about one magnetic run in fifty ended in another state."}, "notes": ["The hull is built from a list of measured and predicted phases of these elements, in the same method. Most of those were relaxed by a learned potential and then loosely by DFT, which in a few left the potential's cell as it was.", "The formation energy leaves out zero-point energy, which matters with so much hydrogen.", "The cohesive energy is relative to free atoms, and not to free molecules.", "An organic compound can lie far above the hull and still keep, since its bonds change only over high barriers.", "The groups are judged by their atoms' distances, and leave out bonds to metals.", "A label such as H1 counts that element's sites, in the structure's order.", "Our list of phases has no other structure of this formula, so none was compared.", "In a crystal of molecules, the gap in r²SCAN+rVV10 was typically 35 to 45% narrower than by G₀W₀ in our tests."], "structure": {"cell": {"a": 8.857, "b": 6.897, "c": 9.212, "beta": 98.03}, "sites": [["Ga", "2e", 0.0321, 0.25, 0.3299], ["H", "2e", 0.1549, 0.25, 0.7782], ["H", "2e", 0.2622, 0.25, 0.043], ["H", "2e", 0.6112, 0.25, 0.6635], ["H", "2e", 0.7152, 0.25, 0.9278], ["C", "2e", 0.2769, 0.25, 0.8114], ["C", "2e", 0.3048, 0.25, 0.5533], ["C", "2e", 0.3354, 0.25, 0.9581], ["C", "2e", 0.3753, 0.25, 0.7038], ["C", "2e", 0.4929, 0.25, 0.9947], ["C", "2e", 0.5343, 0.25, 0.7451], ["C", "2e", 0.5936, 0.25, 0.8919], ["O", "2e", 0.1648, 0.25, 0.5184], ["Cl", "2e", 0.4206, 0.25, 0.4168], ["Cl", "2e", 0.814, 0.25, 0.4062], ["Cl", "4f", 0.0868, 0.5064, 0.2164], ["F", "2e", 0.5516, 0.25, 0.1362]], "relaxed_in": "r²SCAN+rVV10", "before_relaxation": {"source": "a measured one from the Crystallography Open Database", "space_group": "P2_1/m", "cell": {"a": 8.891, "b": 7.069, "c": 9.338, "beta": 98.59}, "sites": [["Ga", "2e", 0.0352, 0.25, 0.3244], ["H", "2e", 0.1662, 0.25, 0.7719], ["H", "2e", 0.2708, 0.25, 0.0161], ["H", "2e", 0.5991, 0.25, 0.6845], ["H", "2e", 0.6952, 0.25, 0.9197], ["C", "2e", 0.2751, 0.25, 0.8036], ["C", "2e", 0.3078, 0.25, 0.5504], ["C", "2e", 0.3313, 0.25, 0.9491], ["C", "2e", 0.375, 0.25, 0.7013], ["C", "2e", 0.4866, 0.25, 0.9884], ["C", "2e", 0.5321, 0.25, 0.7458], ["C", "2e", 0.5887, 0.25, 0.892], ["O", "2e", 0.1692, 0.25, 0.5119], ["Cl", "2e", 0.4259, 0.25, 0.4205], ["Cl", "2e", 0.8196, 0.25, 0.399], ["Cl", "4f", 0.0901, 0.5014, 0.2173], ["F", "2e", 0.5429, 0.25, 0.1309]]}}, "values": {"formation_energy_eV_per_atom": -0.565, "energy_above_hull_meV_per_atom": 194, "cohesive_energy_eV_per_atom": 4.75, "band_gap_eV": 2.99, "gap_is_direct": false, "least_direct_gap_eV": 3.05, "density_g_per_cm3": 1.99, "volume_Å3_per_atom": 15.48, "magnetic_order": "none", "covalent_groups_of_non_metals_per_formula_unit": {"C7H4ClFO": 1}, "dimensions_of_bonding": 0, "is_polar": false, "nearest_neighbours_Å": {"H–C": 1.08, "C–O": 1.24, "C–F": 1.33, "C–C": 1.38, "C–Cl": 1.73, "Ga–O": 1.96, "Ga–Cl": 2.14}, "neighbours": {"Ga": "1 O at 1.96 Å and 3 Cl (2 at 2.14 and 1 at 2.15 Å) [GaOCl₃ tetrahedron, angles 100 to 116°]", "H1, H2, H3 and H4": "1 C at 1.08 Å", "C1, C3, C6 and C7": "1 H at 1.08 Å and 2 C at 1.38 to 1.41 Å (C–C–C 118 to 120°)", "C2": "1 O at 1.24 Å, 1 C at 1.44 Å (O–C–C 122°) and 1 Cl at 1.73 Å", "C4": "3 C (2 at 1.41 and 1 at 1.44 Å)", "C5": "1 F at 1.33 Å and 2 C at 1.39 Å", "O": "1 C at 1.24 Å and 1 Ga at 1.96 Å (C–O–Ga 133°)", "Cl1": "1 C at 1.73 Å", "Cl2 and Cl3": "1 Ga at 2.14 to 2.15 Å", "F": "1 C at 1.33 Å"}, "lowest_mixture_of_other_formulas": [{"formula": "C", "share_of_atoms": 0.389}, {"formula": "(H3O)Cl", "space_group": "R3m", "share_of_atoms": 0.278, "formation_energy_eV_per_atom": -0.969, "structure_is_from": "the Materials Project"}, {"formula": "GaCl3", "space_group": "P2_1/c", "share_of_atoms": 0.148, "formation_energy_eV_per_atom": -1.366, "structure_is_by_analogy": true}, {"formula": "HCl", "space_group": "Cmc2_1", "share_of_atoms": 0.111, "formation_energy_eV_per_atom": -0.632, "structure_is_from": "the Materials Project"}, {"formula": "GaF3", "space_group": "R-3c", "share_of_atoms": 0.074, "formation_energy_eV_per_atom": -2.944, "structure_is_from": "the Materials Project"}], "energy_above_that_mixture_meV_per_atom": 194}, "measured": ["Measured at 123 K: a = 8.891 Å, b = 7.069 Å, c = 9.338 Å and β = 98.59° (Journal of Organic Chemistry, 2005; COD 4020234). The relaxed volume is 4.0% smaller. In the measured cell, the relaxed fractional coordinates put every atom but H within 0.09 Å of its measured place, and every H within 0.28 Å. A measured place of H is often rough, above all where it was found with X-rays, which hardly see H and put it too near the atom that it is bonded to.", "Measured: volume 16.12 Å³/atom (123 K, diffraction)."], "notes_on_the_results": {"notes": ["DFT reaches this structure both by itself and after a learned potential has taken the relaxation's first steps. No distortion of lower symmetry was looked for, except any that an order of spins or orbitals brings, so the crystal may be unstable against one.", "The strongest bonds, judged by their lengths, form separate GaH₄C₇OCl₄F groups, and the shortest contact between those is H–Cl at 2.73 Å. Between atoms other than H it is Cl–F at 2.98 Å.", "The formation energy is relative to α-Ga, H₂ molecules, graphite, O₂ molecules, Cl₂ molecules and F₂ molecules.", "The GaCl₃ in the mixture lies 5 meV per atom below a measured form, which is in space group C2/m (COD 8103997).", "No moments survive from a start with parallel spins.", "The band gap is indirect, from the zone-boundary point k = (0.5, 0, −0.5) to Γ. The least direct gap lies at Γ. Here k is in the reciprocal axes of the conventional cell."]}, "run_times": {"relaxation_and_ground_state": ["The learned potential PET-MAD, first guess at the structure, which DFT may not use (36 atoms): 36 s on 4 vCPUs (AMD EPYC).", "r²SCAN+rVV10 single point, 2 runs (36 atoms, spin-polarised): 12 s (18 k-points) and 13 s (16 k-points) on 16 vCPUs (AMD EPYC).", "r²SCAN+rVV10 relaxation, 4 runs (36 atoms): from 15 s (12 k-points, 8 steps) to 20 s (18 k-points, 10 steps) on 16 vCPUs (AMD EPYC), summing to 69 s.", "r²SCAN+rVV10 single point with band energies, 2 runs (36 atoms, 16 k-points): 12 s (bands at 26 k-points) and 17 s (bands at 69 k-points) on 16 vCPUs (AMD EPYC).", "Together these used 35 vCPU-minutes."]}}